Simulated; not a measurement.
{"formula": "Mg5Au4In", "space_group": "P4/mmm", "property": "orbital make-up of the electronic states", "method": {"name": "r²SCAN, with Löwdin's projections of the states", "program": "our DFT code", "known_error": "In our tests on 61 crystals, our DFT code and VASP agreed within 0.05 eV on a centre and 1 point on a share nine times in ten, but another choice of orbitals often changes a share by 10 to 60% of itself, and typically moves a centre by 0.1 eV, or by 0.3 for an early metal's d and 0.7 for a metal's p."}, "notes": ["Our DFT code projects the states on free atoms' orbitals, made orthogonal by Löwdin's method, and our own script averages over energy, so counts and shares are approximate.", "A shell's centre is the mean energy of the middle 80% of its filled states, over all its element's atoms, and its marks are the means around their 10% and 90% points. Its count includes its share of the bonds, so a formally empty shell has one too.", "Energies are from the Fermi level, and states are counted down to −12 eV, or −17 for In 5s and In 5p. A shell may have gaps between its marks, so its centre is a mean and needn't be a level. Weight in a distant band can pull a mark far out, and the centre too.", "Densities of states are of both spins, and are converged to about 5%, except beside narrow peaks and in dips. Those at the Fermi level are averaged over about 0.1 eV, so beside a steep edge they take in its tail.", "These states are calculated without spin–orbit coupling, which would split Au 5d and In 5p."], "caution": "Some of these results are doubtful; see the notes after them.", "structure": {"cell": {"a": 3.276, "c": 17.295}, "sites": [["Mg", "1a", 0, 0, 0], ["Mg", "2g", 0, 0, 0.1882], ["Mg", "2g", 0, 0, 0.3747], ["Au", "2h", 0.5, 0.5, 0.0941], ["Au", "2h", 0.5, 0.5, 0.2834], ["In", "1d", 0.5, 0.5, 0.5]], "relaxed_in": "r²SCAN", "starting_structure": "a calculated one from the Alexandria database"}, "values": {"filled_shells": {"Au 5d": {"electrons_per_atom": 9.8, "centre_eV": -5.12, "lower_mark_eV": -6.1, "upper_mark_eV": -4.0}, "In 5s": {"electrons_per_atom": 1.5, "centre_eV": -5.44, "lower_mark_eV": -8.4, "upper_mark_eV": -1.5}, "In 5p": {"electrons_per_atom": 2.8, "centre_eV": -2.99, "lower_mark_eV": -6.8, "upper_mark_eV": -0.6}}, "states_at_the_fermi_level_per_eV_per_atom": 0.27, "mean_states_per_eV_per_atom_in_ranges_from_the_fermi_level": {"−1.5 to 0 eV": 0.28, "−0.3 to 0 eV": 0.28, "0 to 0.3 eV": 0.28, "0 to 1.5 eV": 0.29}, "shares_at_the_fermi_level_percent": {"In 5p": 16, "Au 5d": 6, "In 5s": 5, "the rest": 73}, "states_at_the_fermi_level_per_eV_per_atom_of_its_element": {"Au 5d": 0.042, "In 5s": 0.13, "In 5p": 0.43}}, "ground_state": {"method": "r²SCAN", "program": "our DFT code", "energy_above_hull_meV_per_atom": 20, "magnetic_order": "none"}, "notes_on_the_results": {"notes": ["Within 1.5 eV of the Fermi level the density of states, per eV and atom and averaged over about 0.1 eV, is highest (0.30) at +0.90 eV. Within 1.5 eV of the Fermi level it is lowest (0.27) at the Fermi level.", "The rest of the states lies in shells that aren't named, such as most elements' outer s, or in no orbital, as between the atoms. At the Fermi level it is so large that the named shells are a poor description. Most metals' empty p shells aren't projected on, so their neighbours' counts and shares take in part of that weight."]}, "run_times": {"this_property": ["Our DFT code, r²SCAN single point with density of states (10 atoms, 363 k-points, 1,600-point k-mesh for the density of states): 16 s on 16 vCPUs (AMD EPYC)."]}}